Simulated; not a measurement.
{"formula": "Sc4AuIn3", "space_group": "P4/mmm", "property": "electric field gradients and quadrupole couplings", "method": {"name": "r²SCAN", "program": "dft", "known_error": "These runs use the DFT code's usual PAW data, as the ground state did."}, "notes": ["The gradients are for atoms at rest. Vzz is the tensor's principal value of largest size. A coupling is the size of eQVzz/h, for the isotope's tabulated quadrupole moment Q (Stone, IAEA, INDC(NDS)-0833, 2021). A site's number counts its element's sites in the structure's order.", "Spin–orbit coupling is left out, which can move the gradients at and beside Au and In. In our tests it moved some heavy elements' by next to nothing, and Bi's in Bi₂Se₃ by over half.", "The gradients are those of the magnetic state, whose order, uneven filling of the orbitals or slight distortion can give a site a gradient or an asymmetry that the structure's symmetry forbids. Where it makes a site's atoms differ, the largest is given. An NQR line leaves out the hyperfine field of that order, which would split it."], "caution": "The crystal's structure or ground state is in some doubt; see the notes after the results.", "structure": {"cell": {"a": 3.279, "c": 16.118}, "sites": [["Sc", "2g", 0, 0, 0.1091], ["Sc", "2g", 0, 0, 0.3694], ["Au", "1c", 0.5, 0.5, 0], ["In", "1d", 0.5, 0.5, 0.5], ["In", "2h", 0.5, 0.5, 0.2391]], "relaxed_in": "r²SCAN", "starting_structure": "a calculated one from the Alexandria database"}, "values": {"sites": {"Sc1": {"Vzz_1e21_V_per_m2": 1.18, "asymmetry": 0.0, "isotope": "45Sc", "quadrupole_coupling_size_MHz": 6.26, "highest_NQR_line_MHz": 1.34}, "Sc2": {"Vzz_1e21_V_per_m2": 1.22, "asymmetry": 0.0, "isotope": "45Sc", "quadrupole_coupling_size_MHz": 6.49, "highest_NQR_line_MHz": 1.39}, "Au": {"Vzz_1e21_V_per_m2": 7.56, "asymmetry": 0.0, "Vzz_axis": "along c", "isotope": "197Au", "quadrupole_coupling_size_MHz": 100, "highest_NQR_line_MHz": 50.0}, "In1": {"Vzz_1e21_V_per_m2": -12.1, "asymmetry": 0.0, "isotope": "115In", "quadrupole_coupling_size_MHz": 226, "highest_NQR_line_MHz": 37.6}, "In2": {"Vzz_1e21_V_per_m2": -10.5, "asymmetry": 0.0, "isotope": "115In", "quadrupole_coupling_size_MHz": 196, "highest_NQR_line_MHz": 32.7}}}, "ground_state": {"method": "r²SCAN", "program": "dft", "energy_above_hull_meV_per_atom": 27, "magnetic_order": "antiferromagnetic", "kind_of_order_is_decided_in_this_method": false}, "notes_on_the_results": {"notes": ["By Löwdin's projections in the DFT code, Au's d orbitals hold 9.60 electrons, and dxy + dx²−y² − (dxz + dyz)/2 − dz² is +0.01, with z along the axis of Vzz. These counts move charge from anions to cations, so they compare only between sites with like neighbours, and to about 0.03 electron. A positive imbalance makes Vzz more positive, but uneven p orbitals, which aren't counted, often outweigh it.", "The gradient at Au is less sure than the known error says. Those of linear gold(I) were 11 to 38% too small, and those of square-planar gold(III) up to 1.9 mm/s off, most of all where the measured one is near zero.", "At Sc1, Sc2, In1 and In2, a coarser mesh of k-points may change the gradient by up to a quarter, or by 0.04 × 10²¹ V/m² where it is small.", "The remaining notes are on the crystal's structure and ground state.", "The magnetic order is undecided, since the lowest states are too close to rank with confidence. DFT often gives a metal weak moments that the real one lacks, so this one's may not be real."]}, "run_times": {"this_property": ["r²SCAN single point with electric field gradients (8 atoms, 2,352 k-points, spin-polarised): 2.5 min on 16 vCPUs (Intel Xeon).", "r²SCAN single point with electric field gradients on a coarser k-mesh as a check (8 atoms, 1,176 k-points, spin-polarised): 2.4 min on 4 vCPUs (Intel Xeon).", "r²SCAN single point (8 atoms, 484 k-points, spin-polarised): 1.9 min on 4 vCPUs (AMD EPYC).", "Together these used 58 vCPU-minutes."]}}